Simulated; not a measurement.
{"series": "Si–H pairs in conductors", "what_changes": "the host", "about": "These values are gathered from the members' own records, and the series may have further members that aren't given here. A pair of members is compared in the methods that have both. The methods disagree on it if two put it in opposite orders, each by more than any stated margin, and it's otherwise too close to tell if one is within that margin. Signs are counted likewise. A percentage is null where the mean size is within the margin. Agreement between methods doesn't show that they're right.", "quantities": [{"quantity": "the greatest binding energy among the forms calculated, positive where the two attract, in eV", "methods_and_checks": [{"for": ["Al, with Si (in place of Al) and H (between the sites)"], "about": "Plane-wave PAW DFT in VASP 6.6.1, at 0 K and with no zero-point energy, in one periodic supercell of the ideal crystal. The learned potential PET-MAD proposed starts, and r²SCAN relaxed them. PBEsol and RPBE are single points on those structures, scaled to each one's own volume, and might themselves prefer others. r²SCAN is corrected to a denser k-mesh, on which the other two ran self-consistently. All three share r²SCAN's correction for elastic images. Against five measured pairs of substitutional metals in Cu and Ag, r²SCAN's mean error is 0.03 eV (29%), and it missed our mark on their differences, so close members may be out of order. It binds six measured pairs with interstitial guests in Nb and Ta 8 to 80% too weakly, which met our mark for two interstitials, and missed it for an interstitial with a substitutional guest. Compounds haven't been checked. In three tests in Al and Cu, a larger cell moved r²SCAN's values by 0.001 to 0.08 eV (2 to 60%)."}, {"for": ["Cu, with Si (in place of Cu) and H (between the sites)", "Mo, with Si (in place of Mo) and H (between the sites)", "Ru, with Si (in place of Ru) and H (between the sites)"], "about": "Plane-wave PAW DFT in VASP 6.6.1, at 0 K and with no zero-point energy, in one periodic supercell of the ideal crystal. The learned potential PET-MAD proposed starts, and r²SCAN relaxed them. PBEsol and RPBE are single points on those structures, scaled to each one's own volume, and might themselves prefer others. All three share r²SCAN's corrections for a denser k-mesh and for elastic images. Against five measured pairs of substitutional metals in Cu and Ag, r²SCAN's mean error is 0.03 eV (29%), and it missed our mark on their differences, so close members may be out of order. It binds six measured pairs with interstitial guests in Nb and Ta 8 to 80% too weakly, which met our mark for two interstitials, and missed it for an interstitial with a substitutional guest. Compounds haven't been checked. In three tests in Al and Cu, a larger cell moved r²SCAN's values by 0.001 to 0.08 eV (2 to 60%)."}], "members": [{"member": "Al, with Si (in place of Al) and H (between the sites)", "note": "r²SCAN's are 4.36 Å apart.", "r²SCAN": 0.009, "PBEsol": 0.006, "RPBE": 0.005}, {"member": "Cu, with Si (in place of Cu) and H (between the sites)", "note": "r²SCAN's are 3.99 Å apart.", "r²SCAN": -0.005, "PBEsol": -0.007, "RPBE": 0.001}, {"member": "Mo, with Si (in place of Mo) and H (between the sites)", "note": "r²SCAN's are 2.89 Å apart.", "r²SCAN": 0.04, "PBEsol": 0.043, "RPBE": 0.039}, {"member": "Ru, with Si (in place of Ru) and H (between the sites)", "note": "r²SCAN's are 3.30 Å apart.", "r²SCAN": 0.042, "PBEsol": 0.039, "RPBE": 0.037}], "agreement": {"margin": 0.02, "all methods": {"on_each_member's_sign": {"agree": 2, "disagree": 0, "too_close_to_tell": 2}, "on_each_pair's_order": {"agree": 4, "disagree": 0, "too_close_to_tell": 2}}, "PBEsol against r²SCAN": {"on_each_member's_sign": {"agree": 2, "disagree": 0, "too_close_to_tell": 2}, "on_each_pair's_order": {"agree": 4, "disagree": 0, "too_close_to_tell": 2}, "mean_difference": -0.00125, "mean_absolute_difference_as_percent_of_the_mean_size": 11.5, "mean_absolute_difference_in_changes_between_members_as_percent_of_their_mean_size": 11.0}, "RPBE against r²SCAN": {"on_each_member's_sign": {"agree": 2, "disagree": 0, "too_close_to_tell": 2}, "on_each_pair's_order": {"agree": 4, "disagree": 0, "too_close_to_tell": 2}, "mean_difference": -0.001, "mean_absolute_difference_as_percent_of_the_mean_size": 16.7, "mean_absolute_difference_in_changes_between_members_as_percent_of_their_mean_size": 20.9}}}, {"quantity": "the binding energy of the closest form calculated (r²SCAN's lowest of any within 0.15 Å of the least distance), positive where the two attract, in eV", "methods_and_checks": [{"for": ["Al, with Si (in place of Al) and H (between the sites)"], "about": "Plane-wave PAW DFT in VASP 6.6.1, at 0 K and with no zero-point energy, in one periodic supercell of the ideal crystal. The learned potential PET-MAD proposed starts, and r²SCAN relaxed them. PBEsol and RPBE are single points on those structures, scaled to each one's own volume, and might themselves prefer others. r²SCAN is corrected to a denser k-mesh, on which the other two ran self-consistently. All three share r²SCAN's correction for elastic images. Against five measured pairs of substitutional metals in Cu and Ag, r²SCAN's mean error is 0.03 eV (29%), and it missed our mark on their differences, so close members may be out of order. It binds six measured pairs with interstitial guests in Nb and Ta 8 to 80% too weakly, which met our mark for two interstitials, and missed it for an interstitial with a substitutional guest. Compounds haven't been checked. In three tests in Al and Cu, a larger cell moved r²SCAN's values by 0.001 to 0.08 eV (2 to 60%)."}, {"for": ["Cu, with Si (in place of Cu) and H (between the sites)", "Mo, with Si (in place of Mo) and H (between the sites)", "Ru, with Si (in place of Ru) and H (between the sites)"], "about": "Plane-wave PAW DFT in VASP 6.6.1, at 0 K and with no zero-point energy, in one periodic supercell of the ideal crystal. The learned potential PET-MAD proposed starts, and r²SCAN relaxed them. PBEsol and RPBE are single points on those structures, scaled to each one's own volume, and might themselves prefer others. All three share r²SCAN's corrections for a denser k-mesh and for elastic images. Against five measured pairs of substitutional metals in Cu and Ag, r²SCAN's mean error is 0.03 eV (29%), and it missed our mark on their differences, so close members may be out of order. It binds six measured pairs with interstitial guests in Nb and Ta 8 to 80% too weakly, which met our mark for two interstitials, and missed it for an interstitial with a substitutional guest. Compounds haven't been checked. In three tests in Al and Cu, a larger cell moved r²SCAN's values by 0.001 to 0.08 eV (2 to 60%)."}], "members": [{"member": "Al, with Si (in place of Al) and H (between the sites)", "note": "r²SCAN's are 1.91 Å apart.", "r²SCAN": -0.063, "PBEsol": -0.05, "RPBE": -0.053}, {"member": "Cu, with Si (in place of Cu) and H (between the sites)", "note": "r²SCAN's are 2.19 Å apart.", "r²SCAN": -0.369, "PBEsol": -0.342, "RPBE": -0.284}, {"member": "Mo, with Si (in place of Mo) and H (between the sites)", "note": "r²SCAN's are 1.83 Å apart.", "r²SCAN": -0.19, "PBEsol": -0.142, "RPBE": -0.161}, {"member": "Ru, with Si (in place of Ru) and H (between the sites)", "note": "r²SCAN's are 2.14 Å apart.", "r²SCAN": -0.243, "PBEsol": -0.225, "RPBE": -0.219}], "agreement": {"margin": 0.02, "all methods": {"on_each_member's_sign": {"agree": 4, "disagree": 0}, "on_each_pair's_order": {"agree": 6, "disagree": 0}}, "PBEsol against r²SCAN": {"on_each_member's_sign": {"agree": 4, "disagree": 0}, "on_each_pair's_order": {"agree": 6, "disagree": 0}, "mean_difference": 0.0265, "mean_absolute_difference_as_percent_of_the_mean_size": 12.3, "mean_absolute_difference_in_changes_between_members_as_percent_of_their_mean_size": 11.7}, "RPBE against r²SCAN": {"on_each_member's_sign": {"agree": 4, "disagree": 0}, "on_each_pair's_order": {"agree": 6, "disagree": 0}, "mean_difference": 0.037, "mean_absolute_difference_as_percent_of_the_mean_size": 17.1, "mean_absolute_difference_in_changes_between_members_as_percent_of_their_mean_size": 23.7}}}]}